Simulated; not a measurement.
{"formula": "RbTlMn2Br8", "space_group": "P-3", "property": "orbital make-up of the electronic states", "method": {"name": "r²SCAN+U+rVV10 (U = 1.7 eV on Mn), with Löwdin's projections of the states", "program": "our DFT code", "known_error": "In our tests on eleven compounds of Cr to Ni, VASP's U, which acts on other orbitals than our DFT code's, gave the d states 1 to 9 points more of the valence edge, in one made the lowest empty state another band's, and moved the d states' centre up by up to 0.4 eV and the anion's p down by up to 0.6 in the five where those were compared, while another choice of orbitals often changes a share by 10 to 60% of itself."}, "notes": ["Our DFT code projects the states on free atoms' orbitals, made orthogonal by Löwdin's method, and our own script averages over energy, so counts and shares are approximate.", "A shell's centre is the mean energy of the middle 80% of its filled states, over all its element's atoms, and its marks are the means around their 10% and 90% points. Its count includes its share of the bonds, so a formally empty shell has one too.", "Energies are from the valence-band top, and states are counted down to −12 eV, or −17 for Rb 4p, Tl 6s, Tl 6p and Br 4p. A shell may have gaps between its marks, so its centre is a mean and needn't be a level. Weight in a distant band can pull a mark far out, and the centre too.", "The U lowers the filled states of the shell that it acts on and raises the empty ones, so these figures depend on its size.", "The shares of the highest filled and the lowest empty state are means over any states that are degenerate with them. Those within 0.3 eV can differ, since a flatter band nearby can outweigh that state.", "The rest of the states lies in shells that aren't named, such as most elements' outer s, or in no orbital, as between the atoms. Most metals' empty p shells aren't projected on, so their neighbours' counts and shares take in part of that weight.", "These states are calculated without spin–orbit coupling, which would split Br 4p, Rb 4p and Tl 6p.", "The remaining notes are on the crystal's structure and ground state.", "In our tests on five chlorides and bromides, the gap in r²SCAN with a U was up to 1.5 eV too narrow.", "r²SCAN+U+rVV10 can choose the wrong magnetic order, or give one to a crystal that really has none."], "structure": {"cell": {"a": 6.78, "c": 9.615}, "sites": [["Rb", "1a", 0, 0, 0], ["Tl", "1b", 0, 0, 0.5], ["Mn", "2d", "1/3", "2/3", 0.253], ["Br", "2d", "1/3", "2/3", 0.0001], ["Br", "6g", -0.0289, 0.3112, 0.3276]], "relaxed_in": "r²SCAN+U+rVV10 (U = 1.7 eV on Mn)", "starting_structure": "a calculated one from the Alexandria database"}, "values": {"filled_shells": {"Rb 4p": {"electrons_per_atom": 6.0, "centre_eV": -9.69, "lower_mark_eV": -9.7, "upper_mark_eV": -9.7}, "Tl 6s": {"electrons_per_atom": 1.2, "centre_eV": -6.38, "lower_mark_eV": -11.0, "upper_mark_eV": -4.6}, "Tl 6p": {"electrons_per_atom": 1.4, "centre_eV": null, "lower_mark_eV": null, "upper_mark_eV": -2.1}, "Mn 3d": {"electrons_per_atom": 5.2, "centre_eV": -3.19, "lower_mark_eV": -4.1, "upper_mark_eV": -1.0}, "Br 4p": {"electrons_per_atom": 5.5, "centre_eV": -1.88, "lower_mark_eV": -3.8, "upper_mark_eV": -0.5}}, "shares_within_0.3_eV_of_the_valence_band_top_percent": {"Br 4p": 91, "Mn 3d": 8, "the rest": 1}, "shares_within_0.3_eV_of_the_conduction_band_bottom_percent": {"Br 4p": 53, "Tl 6s": 38, "Mn 3d": 4, "the rest": 5}, "shares_of_the_highest_filled_state_percent": {"Br 4p": 92, "Mn 3d": 7, "the rest": 1}, "shares_of_the_lowest_empty_state_percent": {"Br 4p": 47, "Tl 6s": 37, "Mn 3d": 2, "the rest": 14}}, "ground_state": {"method": "r²SCAN+U+rVV10", "program": "our DFT code", "energy_above_hull_meV_per_atom": 73, "magnetic_order": "antiferromagnetic"}, "notes_on_the_results": {"notes": ["Part of Tl 6p lies far down, among the s bands, which pull its lower mark down to −14.6 eV, and can pull its centre too, which comes out at −6.86 eV, so neither is given as a value.", "The highest energy at which Rb 4p holds most of the states is −9.65 eV, and the next band begins 3.30 eV above that."]}, "run_times": {"this_property": ["Our DFT code, r²SCAN+U+rVV10 single point with density of states (24 atoms, 36 k-points, 324-point k-mesh for the density of states, spin-polarised): 4.6 min on 16 vCPUs (Intel Xeon)."]}}